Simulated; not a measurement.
{"formula": "AgHg2AlTe4", "space_group": "I-42m", "property": "self-trapping of a carrier as a small polaron", "of": {"carrier": "hole"}, "method": {"name": "r²SCAN+rVV10 supercell at one k-point, searched from several distortions in PBEsol, with the carrier's self-interaction avoided by taking its energy from an orbital of the distorted, neutral cell and its forces from a run with a twentieth of it", "program": "VASP 6.6.1, with our DFT code for the permittivities", "known_error": "In 34 cases in oxides and halides, of which only three were free holes, it agreed with measurement on whether a carrier traps itself."}, "notes": ["A starting distortion around a single atom was calculated for Te, and for no other element.", "The values leave out spin–orbit coupling.", "The remaining notes are on the crystal's structure and ground state.", "The ground state's two gaps alone don't show whether spin–orbit coupling has inverted the bands.", "r²SCAN+rVV10 puts Cu's and Ag's filled d levels too high, so such a compound's gap is typically 0.6 to 1.1 eV too narrow, and can close.", "With spin–orbit coupling a gap in r²SCAN+rVV10 is usually too narrow, unless the bands are inverted, so it needn't be nearer the real one than the gap without."], "values": {"trapping_energy_eV": 0.0}, "structure": {"cell": {"a": 6.433, "c": 12.531}, "sites": [["Ag", "2a", 0, 0, 0], ["Hg", "4d", 0, 0.5, 0.25], ["Al", "2b", 0, 0, 0.5], ["Te", "8i", 0.2401, 0.2401, 0.3834]], "relaxed_in": "r²SCAN+rVV10", "starting_structure": "a calculated one from the Alexandria database"}, "ground_state": {"method": "r²SCAN+rVV10", "program": "our DFT code", "energy_above_hull_meV_per_atom": 2, "magnetic_order": "none"}, "notes_on_the_results": {"notes": ["The supercell has 48 atoms, and its images lie 11.9 Å apart. In that cell, at one mean-value k-point, away from Γ, VASP relaxed three starting distortions with PBEsol, in which none bound the hole, and then the likeliest of them with r²SCAN+rVV10. In r²SCAN+rVV10, at that k-point, the undistorted cell's highest filled orbital is 71% on Te, 14% on Ag and 13% on Hg, counting only what lies within spheres about the atoms.", "No self-trapped hole was found. From the likeliest starting structure it spread too far to count as localised in both functionals, even when the forces that it exerts on the atoms were artificially increased. So the trapping energy is given as 0. A large polaron, wider than the cell, isn't ruled out."]}, "run_times": {"this_property": ["Our DFT code, r²SCAN single point, 2 runs (8 atoms): 5 s (32 k-points) and 15 s (147 k-points) on 4 vCPUs (AMD EPYC).", "Our DFT code, r²SCAN single point with band energies, 2 runs (8 atoms, 5×5×5 k-mesh): 15 s (bands at 3 k-points) and 24 s (bands at 61 k-points) on 4 vCPUs (AMD EPYC).", "Our DFT code, r²SCAN DFPT Γ-point phonons, permittivity and Born charges with their ground state (8 atoms, 147 k-points, further k-points of its own for the field's response): 84 s on 16 vCPUs (AMD EPYC)."]}}